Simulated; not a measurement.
{"formula": "CaIn2S4", "space_group": "Imma", "property": "electric field gradients and quadrupole couplings", "method": {"name": "r²SCAN", "program": "dft", "known_error": "In our tests on 74 crystals, 83 quadrupole couplings of various elements lay typically 10% from the measured ones, and within 25% four times in five, though small ones can be far off."}, "notes": ["The gradients are for atoms at rest. Vzz is the tensor's principal value of largest size. A coupling is the size of eQVzz/h, for the isotope's tabulated quadrupole moment Q (Stone, IAEA, INDC(NDS)-0833, 2021). A site's number counts its element's sites in the structure's order.", "Spin–orbit coupling is left out, which can move the gradients at and beside In. In our tests it moved some heavy elements' by next to nothing, and Bi's in Bi₂Se₃ by over half."], "caution": "Some of these results are doubtful; see the notes after them.", "values": {"sites": {"Ca": {"Vzz_1e21_V_per_m2": -0.99, "asymmetry": 0.37, "isotope": "43Ca", "quadrupole_coupling_size_MHz": 0.975, "highest_NQR_line_MHz": 0.206}, "In1": {"Vzz_1e21_V_per_m2": -5.25, "asymmetry": 0.2, "Vzz_axis": "towards a neighbouring S", "isotope": "115In", "quadrupole_coupling_size_MHz": 98.0, "highest_NQR_line_MHz": 16.3}, "In2": {"Vzz_1e21_V_per_m2": -3.19, "asymmetry": 0.76, "Vzz_axis": "along b", "isotope": "115In", "quadrupole_coupling_size_MHz": 59.6, "highest_NQR_line_MHz": 9.46}, "S1": {"Vzz_1e21_V_per_m2": 12.2, "asymmetry": 0.69, "isotope": "33S", "quadrupole_coupling_size_MHz": 20.5, "highest_NQR_line_MHz": 11.0}, "S2": {"Vzz_1e21_V_per_m2": -10.7, "asymmetry": 0.85, "isotope": "33S", "quadrupole_coupling_size_MHz": 17.9, "highest_NQR_line_MHz": 9.99}}}, "structure": {"cell": {"a": 7.75, "b": 7.957, "c": 10.994}, "sites": [["Ca", "4c", 0.25, 0.25, 0.25], ["In", "4a", 0, 0, 0], ["In", "4e", 0, 0.25, 0.6381], ["S", "8h", 0, 0.0064, 0.2368], ["S", "8i", 0.2342, 0.25, 0.997]], "relaxed_in": "r²SCAN", "starting_structure": "a calculated one from the Materials Project"}, "ground_state": {"method": "r²SCAN", "program": "dft", "energy_above_hull_meV_per_atom": 45, "magnetic_order": "none"}, "notes_on_the_results": {"notes": ["By Löwdin's projections, In1's p orbital along the axis of Vzz holds 0.53 electrons, and the two across it 0.50 each on average; In2's p orbital along the axis of Vzz holds 0.48 electrons, and the two across it 0.48 each on average. These counts move charge from anions to cations, so they compare only between sites with like neighbours, and to about 0.03 electron. In our tests an imbalance of under 0.2 electron followed the gradient poorly.", "Where the asymmetry is near 1, Vzz's sign and axis say little.", "The remaining notes are on the crystal's structure and ground state.", "At its size, the gap in r²SCAN is typically 20 to 40% too narrow, by our tests, and can be under half the real one."]}, "run_times": {"this_property": ["r²SCAN single point with electric field gradients (14 atoms, 5×5×5 k-mesh): 19 s on 4 vCPUs (Intel Xeon).", "r²SCAN single point (14 atoms, 5×5×5 k-mesh): 31 s on 4 vCPUs (Intel Xeon).", "Together these used 3.3 vCPU-minutes."]}}